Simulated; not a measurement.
{"material": "Er on CdZnTe₂(110)", "family": "semiconductors under one contact", "design": {"semiconductor": "CdZnTe2", "face": "(110)", "contact": "Er"}, "name": "Er on CdZnTe₂(110)", "semiconductor": "CdZnTe2", "semiconductor_face": "(110)", "contact": "Er", "contact_structure": "hcp", "contact_space_group": "P6_3/mmc", "spin": "none, so any magnetic order is left out", "terminating_element": null, "segregated_element": null, "method": "Periodic cells of alternating semiconductor and contact, each with two interfaces and its own orientation of the contact, which takes the strain. The learned potential PET-MAD chose each cell's endings and arrangement. Our DFT code then relaxed all but the semiconductor's middle in r²SCAN (PAW, 480 eV). A barrier joins r²SCAN's Fermi level to the bulk's HSE06 band edges through the electrostatic potential in that middle, with spin–orbit coupling in the valence edge. It and the interface energy are means of the cell's two interfaces. The interface energy is against the bulk semiconductor and the strained contact, whose strain energy is the learned potential's, at the chemical potentials given, which are in the middle of any range that is left free, and against the pure element for any added atoms. That with no reservoir has each cell at the potentials that favour it least, of those that the two crystals allow with the difference between the two mixed elements held as given. A relaxation has settled once its forces are under 0.12 eV/Å and the next step promises under 0.03 eV, or once they are under 0.35 eV/Å and two steps have gained under 0.03 eV.", "check_against_measurements": {"summary": "The calculated electron barriers were compared with 84 published values, for cleanly laid metals and a few silicides on 16 semiconductors, and their difference between two semiconductors under one contact was 0.42 eV off (root mean square), or 0.38 eV without two partly finished cases. Diamond, SiC, GaN and ZnO were then set aside, as their barriers had been 0.6 to 1.2 eV off in separate checks of changing the contact, and on the other eleven it was 0.30 eV off, against 0.58 eV for predicting none, with barriers that were 0.16 eV too low on average, and nearly 0.4 eV on ZnS, ZnTe and CdTe. The difference between two contacts on one III–V crystal was worse than predicting none, and so was that between two nitrides or other such compounds on Si or Ge. On Ge, counting a later comparison, six of the seven contacts that were calculated under 0.35 eV measure 0.49 to 0.60. The ordered alloys, InAs, GaSb, AlSb, AlP, BP, BAs, BeTe, CdSe, the polar faces of CdS, compound contacts on any of these but Si and Ge, hole barriers, interface energies and the effect of changing the face are unchecked.", "properties": {"electron barrier": {"bar": "missed, with an error in a change of 0.42 eV, against a bar of 0.40 and 1.50 for predicting no change, once two partly finished cases are counted", "least_change_taken_as_resolved": "0.45 eV"}}, "failed": {"a barrier's change between two contacts on one III–V crystal": "an error in a change of 0.22 eV, against a bar of 0.40 and 0.17 for predicting no change", "a barrier's change between two nitrides or other such compounds on Si or Ge": "an error in a change of 0.36 eV, against a bar of 0.40 and 0.26 for predicting no change"}}, "known_limit": "Where our DFT code holds a lanthanide's 4f shell in the core, it uses pslibrary's PAW files with an added f projector. That projector was set by agreement with VASP, so a repeat in VASP isn't wholly independent.", "notes": ["the 4f electrons of Er are held in the core, as for a trivalent atom", "every interface is clean and at 0 K; the search lets the outer 3 to 4 Å of each crystal mix, which for a reactive metal can take up most or all of the contact, as that may be only 11 Å thick", "the search is short and can miss the lowest arrangement, and the barriers have no image lowering or band bending", "the k-mesh is shifted to leave out the zone's centre, so states at a band's very edge aren't sampled; a negative barrier means that the Fermi level lies in the band, and its size is rough", "VASP supplied the band edges' small steps from the k-mesh to the true extrema, and the spin–orbit shift", "the learned potential was given Y in place of Er", "the two mixed elements' chemical potentials differ as the energies of formation of CdTe and ZnTe do, or as nearly as the contact allows", "CdZnTe₂ is an ordered crystal, which stands for the alloy with equal parts", "a parent compound's calculated gap is 0.2 to 0.4 eV too narrow, so this crystal's is probably narrower than the real alloy's"], "caution": "Some of these results are doubtful; see the notes after them.", "electron_barrier_eV": 0.15, "hole_barrier_eV": 1.32, "hse06_band_gap_eV": 1.48, "interface_energy_J_per_m2": -2.1, "interface_energy_with_no_reservoir_J_per_m2": -1.71, "values_are": "means over the cells", "cells_without_a_result": 0, "barrier_standard_error_eV": 0.38, "barrier_standard_error_is": "from the difference between a cell's two interfaces", "chemical_potentials_against_the_elements_eV": {"Cd": -0.56, "Zn": -0.56, "Te": -0.56, "Er": 0.0}, "cells": [{"contact_face": "(10-10)", "contact_strains_percent": [2.1, -6.2], "area_angstrom2": 57.0, "formula": "Cd11Er25Te29Zn13", "electron_barrier_eV": 0.15, "hole_barrier_eV": 1.32, "interface_energy_J_per_m2": -2.1, "rough_electron_barriers_at_the_semiconductors_upper_and_lower_faces_from_the_field_in_its_middle_eV": [-0.23, 0.53], "k_mesh": [4, 4, 1], "largest_force_eV_per_angstrom": 0.063, "relaxation_settled": true, "thickest_mixed_layer_angstrom": 5.8, "contact_atoms": 25, "contact_atoms_over_3.6_angstrom_from_the_semiconductors": 4, "structure_from_the_learned_potential": {"lattice_angstrom": [[0.0, 6.376, 0.0], [-8.936, 0.0, 0.0], [-1.24, 2.539, 42.649]], "species": ["Er", "Er", "Er", "Te", "Er", "Er", "Te", "Te", "Er", "Er", "Te", "Er", "Te", "Zn", "Er", "Zn", "Te", "Cd", "Cd", "Te", "Zn", "Te", "Zn", "Te", "Te", "Cd", "Te", "Cd", "Zn", "Te", "Zn", "Te", "Te", "Cd", "Te", "Cd", "Zn", "Te", "Zn", "Te", "Te", "Cd", "Te", "Cd", "Zn", "Te", "Zn", "Te", "Te", "Cd", "Te", "Cd", "Zn", "Zn", "Te", "Te", "Te", "Te", "Er", "Er", "Er", "Te", "Er", "Zn", "Cd", "Te", "Er", "Er", "Er", "Er", "Er", "Er", "Er", "Er", "Er", "Er", "Er", "Er"], "cartesian_positions_angstrom": [[-4.27, 3.385, -18.352], [-7.453, 1.468, -18.27], [-1.979, 6.232, -18.413], [-1.174, 3.102, -18.118], [-7.897, 4.752, -16.718], [-4.789, 6.272, -15.95], [-5.552, 2.986, -15.667], [-1.737, 0.23, -15.338], [-2.417, 3.385, -15.282], [-7.798, 1.037, -14.382], [-8.751, 3.95, -13.819], [-5.879, 4.373, -12.831], [-3.286, 2.553, -12.51], [-5.666, 0.962, -12.238], [-2.037, 5.739, -12.245], [-8.186, 0.494, -11.606], [-4.468, 5.563, -10.376], [-1.163, 2.119, -10.504], [-6.749, 2.7, -10.323], [-8.916, 4.799, -9.961], [-4.487, 0.077, -7.786], [-6.768, 1.444, -7.789], [-9.02, -0.029, -7.737], [-2.237, 1.52, -7.889], [-4.468, 4.912, -5.585], [-6.702, 3.188, -5.585], [-8.936, 4.912, -5.585], [-2.234, 3.188, -5.585], [-4.468, 0.0, -3.351], [-6.702, 1.464, -3.351], [-8.936, 0.0, -3.351], [-2.234, 1.464, -3.351], [-4.468, 4.912, -1.117], [-6.702, 3.188, -1.117], [-8.936, 4.912, -1.117], [-2.234, 3.188, -1.117], [-4.468, 0.0, 1.117], [-6.702, 1.464, 1.117], [-8.936, 0.0, 1.117], [-2.234, 1.464, 1.117], [-4.468, 4.912, 3.351], [-6.702, 3.188, 3.351], [-8.936, 4.912, 3.351], [-2.234, 3.188, 3.351], [-4.468, 0.0, 5.585], [-6.702, 1.464, 5.585], [-8.936, 0.0, 5.585], [-2.234, 1.464, 5.585], [-4.49, 4.841, 7.771], [-6.692, 3.058, 7.892], [-8.904, 4.836, 7.749], [-2.228, 3.163, 7.815], [-4.51, -0.09, 9.91], [-8.862, -0.096, 9.886], [-2.235, 1.471, 10.146], [-6.689, 1.516, 10.286], [-0.088, 4.756, 12.098], [-4.366, 4.829, 12.191], [-4.114, 1.644, 12.673], [-0.298, 1.593, 12.646], [-6.751, 5.064, 14.051], [-6.701, 1.833, 14.319], [-2.165, 4.853, 14.424], [-2.163, 1.504, 14.818], [-0.021, 0.149, 16.096], [-4.684, 4.287, 16.298], [-5.362, 0.893, 16.981], [-2.32, 2.482, 17.554], [-8.278, 3.459, 16.701], [-2.435, 5.64, 18.209], [-8.212, 0.874, 19.034], [-5.741, 3.746, 19.097], [-6.608, 5.826, 21.404], [-3.711, 1.452, 20.486], [-0.26, 3.844, 20.371], [-0.671, 0.841, 22.34], [-6.275, 2.627, 22.59], [-3.341, 4.666, 21.63]]}, "structure_relaxed_in_r2scan": {"lattice_angstrom": [[0.0, 6.376, 0.0], [-8.936, 0.0, 0.0], [-1.271, 2.611, 42.279]], "species": ["Er", "Er", "Er", "Te", "Er", "Er", "Te", "Te", "Er", "Er", "Te", "Er", "Te", "Zn", "Er", "Zn", "Te", "Cd", "Cd", "Te", "Zn", "Te", "Zn", "Te", "Te", "Cd", "Te", "Cd", "Zn", "Te", "Zn", "Te", "Te", "Cd", "Te", "Cd", "Zn", "Te", "Zn", "Te", "Te", "Cd", "Te", "Cd", "Zn", "Te", "Zn", "Te", "Te", "Cd", "Te", "Cd", "Zn", "Zn", "Te", "Te", "Te", "Te", "Er", "Er", "Er", "Te", "Er", "Zn", "Cd", "Te", "Er", "Er", "Er", "Er", "Er", "Er", "Er", "Er", "Er", "Er", "Er", "Er"], "cartesian_positions_angstrom": [[-4.211, 3.332, -18.22], [-7.414, 1.41, -18.208], [-1.912, 6.145, -18.21], [-1.093, 3.031, -17.948], [-7.866, 4.754, -16.627], [-4.81, 6.286, -16.0], [-5.525, 3.03, -15.559], [-1.785, 0.258, -15.162], [-2.414, 3.474, -15.209], [-7.807, 1.032, -14.393], [-8.747, 3.93, -13.796], [-5.93, 4.482, -12.86], [-3.288, 2.7, -12.454], [-5.583, 0.993, -12.366], [-2.019, 5.683, -12.17], [-8.125, 0.368, -11.654], [-4.518, 5.623, -10.408], [-1.08, 2.035, -10.602], [-6.821, 2.634, -10.444], [-8.961, 4.758, -9.926], [-4.504, 0.12, -7.811], [-6.793, 1.476, -7.813], [-9.062, 0.005, -7.752], [-2.264, 1.556, -7.904], [-4.468, 4.912, -5.585], [-6.702, 3.188, -5.585], [-8.936, 4.912, -5.585], [-2.234, 3.188, -5.585], [-4.468, 0.0, -3.351], [-6.702, 1.464, -3.351], [-8.936, 0.0, -3.351], [-2.234, 1.464, -3.351], [-4.468, 4.912, -1.117], [-6.702, 3.188, -1.117], [-8.936, 4.912, -1.117], [-2.234, 3.188, -1.117], [-4.468, 0.0, 1.117], [-6.702, 1.464, 1.117], [-8.936, 0.0, 1.117], [-2.234, 1.464, 1.117], [-4.468, 4.912, 3.351], [-6.702, 3.188, 3.351], [-8.936, 4.912, 3.351], [-2.234, 3.188, 3.351], [-4.468, 0.0, 5.585], [-6.702, 1.464, 5.585], [-8.936, 0.0, 5.585], [-2.234, 1.464, 5.585], [-4.485, 4.839, 7.781], [-6.691, 3.045, 7.938], [-8.902, 4.832, 7.746], [-2.228, 3.144, 7.876], [-4.524, -0.127, 9.97], [-8.854, -0.128, 9.923], [-2.226, 1.434, 10.184], [-6.688, 1.489, 10.31], [-0.086, 4.701, 12.088], [-4.376, 4.835, 12.26], [-4.1, 1.65, 12.714], [-0.343, 1.555, 12.738], [-6.81, 5.054, 14.068], [-6.669, 1.826, 14.31], [-2.125, 4.855, 14.443], [-2.239, 1.465, 14.801], [-0.08, 0.202, 16.022], [-4.74, 4.368, 16.28], [-5.396, 0.933, 17.064], [-2.325, 2.568, 17.459], [-8.197, 3.52, 16.745], [-2.442, 5.745, 18.174], [-8.326, 0.926, 18.931], [-5.649, 3.672, 19.07], [-6.594, 5.846, 21.176], [-3.598, 1.497, 20.407], [-0.287, 3.834, 20.24], [-0.623, 0.916, 22.214], [-6.239, 2.634, 22.411], [-3.378, 4.675, 21.512]]}}], "notes_on_the_results": {"notes": ["in cell 1 the two interfaces together are rich in the semiconductor's anions, as the search could choose among a face's endings and add atoms; a real contact with fewer to draw on could have another barrier", "at electron barriers under 0.16 eV the Fermi level is inside r²SCAN's own conduction band, whose electrons may hold the barrier up", "in its cell the two crystals have mixed, so the interface isn't abrupt: the barrier there is that of the mixed layer found, and not of the contact's own crystal and face, and the interface energy includes the heat of that reaction, as far as this thin cell and short search let it go", "the search could add or remove atoms at the chemical potentials given, as if from a reservoir, and the interface energy includes what that gained; had the two crystals been their only source, with pure elements left over or the alloy's proportions shifted, the same cells would give −1.71 J/m², or less if those elements reacted in turn", "the learned potential has this contact's own cell up to 4% from r²SCAN's, so its choice of cells, and the strain energy that the interface energy rests on, are less sure"]}, "run_times": ["structure search with the learned potential PET-MAD, 5 runs (78 to 155 atoms): 607 to 1,112 s each on 16 vCPUs (AMD EPYC, Intel Xeon).", "r²SCAN relaxation in our DFT code (78 atoms): 89 s on 16 vCPUs (AMD EPYC).", "r²SCAN single point in our DFT code (78 atoms): 427 s on 16 vCPUs (AMD EPYC)."]}